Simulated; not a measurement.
{"series": "CH3CHCH2* → CH2CHCH2* + H* on CoAl(110)", "what_changes": "the layer that covers the face", "about": "These values are gathered from the members' own records, and the series may have further members that aren't given here. A pair of members is compared in the methods that have both. The methods disagree on it if two put it in opposite orders, each by more than any stated margin, and it's otherwise too close to tell if one is within that margin. Signs are counted likewise. A percentage is null where the mean size is within the margin. Agreement between methods doesn't show that they're right.", "quantities": [{"quantity": "the top above the free molecule, in eV", "methods_and_checks": ["Plane-wave PAW DFT. rev-vdW-DF2 made the structures and vibrations, from starts that learned potentials proposed, and r²SCAN+rVV10, optB88-vdW and RPBE are single points on those structures. optB88-vdW is close kin to rev-vdW-DF2, so their agreement shows little. RPBE has no dispersion, so it binds large fragments too weakly, to the slab and to each other. A star marks what is adsorbed. Energies are electronic, with no zero-point energy unless they say so. PET-MAD ran with D3 dispersion. A covered cell keeps its whole layer, and no barrier to getting through that is counted. Against 15 barriers of small molecules on Ru, Rh, Ir and NiAl, derived from measurements (three are those of functionals that match molecular beams, one of them RPBE), the mean absolute error was 0.41 eV (46% of the mean size) in rev-vdW-DF2, 0.50 (55%) in r²SCAN+rVV10, 0.35 (39%) in optB88-vdW and 0.16 (18%) in RPBE. On average rev-vdW-DF2 put the 7 from the gas 0.56 eV (77%) too low, the 5 splittings on the surface 0.29 eV (31%) too low and the 3 recombinations 0.28 eV (22%) too high. In rev-vdW-DF2, 29 differences between them of over 0.2 eV (0.87 on average) were 58% off, and 86% had the right sign. So rev-vdW-DF2 missed our pass mark (0.2 eV and 25%, with differences under 50% off and 85% right in sign). RPBE met it. Trends between faces are barely tested. No measured case had a halogen, a precursor or a large ligand, or was on Mo or a silicide. That check is of clean faces. Among spectators only two values were checked, water's binding among O on Ru and CO's barrier to burning among O on Rh (with 0.44 of a layer, against the measured 0.5), and the mean absolute error was 0.18 eV (20% of the mean size) in rev-vdW-DF2, 0.33 (37%) in r²SCAN+rVV10, 0.18 (21%) in optB88-vdW and 0.27 (30%) in RPBE. These are too few for a pass."], "members": [{"member": "none", "rev-vdW-DF2": -0.87, "r²SCAN+rVV10": -1.13, "optB88-vdW": -0.68, "RPBE": 0.18}, {"member": "AlCl*, 6 in the cell, or 6.6 a nm²", "note": "Its own record lists doubts. ", "rev-vdW-DF2": 0.89, "r²SCAN+rVV10": 0.61, "optB88-vdW": 1.06, "RPBE": 2.31}], "agreement": {"margin": 0.05, "all methods but RPBE": {"on_each_member's_sign": {"agree": 2, "disagree": 0}, "on_each_pair's_order": {"agree": 1, "disagree": 0}}, "all methods": {"on_each_member's_sign": {"agree": 1, "disagree": 1}, "on_each_pair's_order": {"agree": 1, "disagree": 0}}, "r²SCAN+rVV10 against rev-vdW-DF2": {"on_each_member's_sign": {"agree": 2, "disagree": 0}, "on_each_pair's_order": {"agree": 1, "disagree": 0}, "mean_difference": -0.27, "mean_absolute_difference_as_percent_of_the_mean_size": 30.7, "mean_absolute_difference_in_changes_between_members_as_percent_of_their_mean_size": 1.1}, "optB88-vdW against rev-vdW-DF2": {"on_each_member's_sign": {"agree": 2, "disagree": 0}, "on_each_pair's_order": {"agree": 1, "disagree": 0}, "mean_difference": 0.18, "mean_absolute_difference_as_percent_of_the_mean_size": 20.5, "mean_absolute_difference_in_changes_between_members_as_percent_of_their_mean_size": 1.1}, "RPBE against rev-vdW-DF2": {"on_each_member's_sign": {"agree": 1, "disagree": 1}, "on_each_pair's_order": {"agree": 1, "disagree": 0}, "mean_difference": 1.23, "mean_absolute_difference_as_percent_of_the_mean_size": 140.3, "mean_absolute_difference_in_changes_between_members_as_percent_of_their_mean_size": 21.0}}}]}